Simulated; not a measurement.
{"formula": "La2CoFeO6", "space_group": "Fm-3m", "property": "magnetocrystalline anisotropy and orbital moments", "method": {"name": "r²SCAN with spin–orbit coupling, in the projected form, by second variation", "program": "dft", "known_error": "On insulators with first-row d³ or high-spin d⁵ ions in our tests, it missed the measured anisotropy by up to 0.35 meV per magnetic atom. On eight of those in the DFT code, second variation missed by up to 0.13 meV, which was half of that crystal's measured value, and gave the wrong sign for one with a tiny anisotropy. r²SCAN has no unique form for spins that can tilt. On 60 random magnets with small cells, in the DFT code but with older PAW data and coarser k-meshes, the spin–orbit part in its multicollinear form, which we trust less, differed from the projected form's by a median of 21%, and had the other sign for 6. In the projected form, second variation came within 10% of self-consistent runs for 56 of the 58 of those that had both."}, "notes": ["In the calculated order, spins are opposed in half of the Fe–Fe pairs at 5.44 Å and in all at 7.70 Å. The real crystal's pattern can be another.", "The anisotropy is for 0 K, and includes the dipolar energy. We haven't tested the orbital moments against measurements.", "The remaining notes are on the crystal's structure and ground state.", "In our tests on oxides, the gap in r²SCAN with a U missed measured ones by 0.5 eV on average, and was about as often too wide as too narrow.", "r²SCAN+U can choose the wrong magnetic order, or give one to a crystal that really has none."], "caution": "The crystal's structure or ground state is in some doubt; see the notes after the results.", "values": {"anisotropy_constant_MJ_per_m3": -0.077, "anisotropy_energy_meV_per_magnetic_atom": -0.055, "easy_plane_at_right_angles_to": "[1 1 −1]", "direction_is_clear_of_the_known_error": false, "orbital_moments_μB": {"spins along [1 1 −1]": {"Fe": 0.019}, "spins along [1 −1 0]": {"Fe": 0.019}}}, "structure": {"cell": {"a": 7.695}, "sites": [["La", "8c", 0.25, 0.25, 0.25], ["Co", "4a", 0, 0, 0], ["Fe", "4b", 0.5, 0.5, 0.5], ["O", "24e", 0.2455, 0, 0]], "relaxed_in": "r²SCAN+U (U = 2.3 eV on Co and 2.5 eV on Fe)", "starting_structure": "a calculated one from the Open Quantum Materials Database"}, "ground_state": {"method": "r²SCAN+U", "program": "dft", "energy_above_hull_meV_per_atom": 31, "magnetic_order": "antiferromagnetic"}, "notes_on_the_results": {"notes": ["Spin–orbit coupling is added to the collinear state by second variation. In r²SCAN the spin moments within atomic spheres are Fe ±3.72, O ±0.08 μB. This calculation leaves out the U, so its moments and gap differ from the ground state's. Without spin–orbit coupling, and on a rough k-mesh, the gap is about 1.5 eV.", "The spins come out lying in the plane at right angles to [1 1 −1]. Along [1 1 −1] they cost 0.055 meV per magnetic atom more, so K = −0.077 MJ/m³. In our tests on insulators semilocal functionals have missed by as much as this K, so which direction is easiest is in some doubt. The order has less symmetry than the crystal, and this is for the domain whose spins are reversed by the shortest step along [110] and kept by that along [011].", "In meV per magnetic atom, the energy along [1 −1 0] less that along [1 1 −1] is made of −0.003 from spin–orbit coupling in second variation and −0.052 from the dipolar fields between the atoms (without a sample's shape). Half the change in each element's spin–orbit energy is La −0.001, Co +0.001, Fe −0.002, O +0.000. That splits what two elements cause together equally between them, and would add up to the first part if second order were exact.", "Orbital moments are means over a site's atoms, projected on orthogonalised (Löwdin) atomic orbitals, in second variation, and positive where parallel to the atom's spin.", "The dipolar part is summed over the spin density of the run without spin–orbit coupling. It leaves out each atom's field on itself, taking an atom to be all the points that lie nearest to it.", "In its projected form, r²SCAN sees the spin density only along the direction that is being tested, so a tilt of the spins away from that direction has no exchange field.", "The finest k-mesh has 392 points, with a smearing of 0.05 eV. The directions are compared by their free energies at that smearing. The PAW data and the cutoff, of 594 eV, are the defaults of the DFT code.", "The remaining notes are on the crystal's structure and ground state.", "The crystal lies 31 meV per atom above another structure of this formula, one from the Materials Project in space group P2_1/c."]}, "run_times": {"this_property": ["r²SCAN single point (20 atoms, 49 k-points, spin-polarised): 22 s on 4 vCPUs (Intel Xeon).", "NumPy and SciPy, dipolar sum over the spin density: 16 s on 4 vCPUs (Intel Xeon).", "r²SCAN single point with force-theorem magnetic anisotropy, continued from the converged state, 2 runs (20 atoms, 49 k-points, spin-polarised): 59 s and 2.5 min (392-point k-mesh for the non-self-consistent bands) on 4 vCPUs (Intel Xeon).", "Together these used 16 vCPU-minutes."]}}